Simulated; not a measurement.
{"formula": "Ag2TcCl4F2", "space_group": "C2/m", "property": "relaxed structure and formation energy", "method": {"name": "r²SCAN+rVV10", "program": "dft", "known_error": "On layered crystals in our tests, it missed measured formation enthalpies by 0.08 eV per atom and volumes by 1.9% on average. Its competing phases and elements may have used any of our builds. Put on one zero, their energies agreed within 0.13 meV per atom in nine of ten, but about one magnetic run in fifty ended in another state."}, "notes": ["The hull is built from a list of measured and predicted phases of these elements, in the same method. Most of those were relaxed by a learned potential and then loosely by DFT, which in a few left the potential's cell as it was.", "In our tests the cohesive energies of 22 transition metals missed by 0.4 eV per atom on average, and a compound carries its elements' errors in proportion.", "The density takes Tc's mass number as 98.", "The formation energy is relative to fcc Ag, hcp Tc, Cl₂ molecules and F₂ molecules.", "Our list of phases has no other structure of this formula, so none was compared.", "Technetium has no stable isotope, so this crystal is radioactive.", "Its gap is called direct or indirect in the zone of the magnetic cell, which is twice as large as the crystal's primitive cell and folds its bands.", "Without a U, the gap in r²SCAN+rVV10 of a compound with moments on an open d shell can be several times too narrow.", "r²SCAN+rVV10 can choose the wrong magnetic order, or give one to a crystal that really has none."], "caution": "Some of these results are doubtful; see the notes after them.", "structure": {"cell": {"a": 10.425, "b": 6.684, "c": 4.746, "beta": 93.81}, "sites": [["Ag", "4i", 0.34, 0, 0.2501], ["Tc", "2a", 0, 0, 0], ["Cl", "8j", 0.1234, 0.2581, 0.2296], ["F", "4i", 0.1248, 0, 0.724]], "relaxed_in": "r²SCAN+rVV10", "before_relaxation": {"source": "a calculated one from the Alexandria database", "space_group": "C2/m", "cell": {"a": 11.582, "b": 7.31, "c": 5.672, "beta": 95.1}, "sites": [["Ag", "4i", 0.2945, 0, 0.025], ["Tc", "2a", 0, 0, 0], ["Cl", "8j", 0.1218, 0.2272, 0.1994], ["F", "4i", 0.1022, 0, 0.7452]]}}, "values": {"formation_energy_eV_per_atom": -1.191, "energy_above_hull_meV_per_atom": 75, "cohesive_energy_eV_per_atom": 3.41, "band_gap_eV": 1.45, "gap_is_direct": true, "least_direct_gap_eV": 1.45, "density_g_per_cm3": 4.97, "volume_Å3_per_atom": 18.33, "magnetic_order": "antiferromagnetic", "kind_of_order_is_decided_in_this_method": true, "net_moment_μB_per_formula_unit": 0.0, "dimensions_of_bonding": 3, "is_polar": false, "nearest_neighbours_Å": {"Tc–F": 1.91, "Tc–Cl": 2.37, "Ag–Cl": 2.84}, "neighbours": {"Ag": "8 Cl (4 at 2.84, 2 at 2.95 and 2 at 3.37 Å) [AgCl₈ cube]", "Tc": "2 F at 1.91 Å (180° apart) and 4 Cl at 2.37 Å [TcF₂Cl₄ octahedron, angles 87 to 93°]", "Cl": "1 Tc at 2.37 Å and 4 Ag (2 at 2.84, 1 at 2.95 and 1 at 3.37 Å)", "F": "1 Tc at 1.91 Å"}, "shortest_distances_of_other_pairs_Å": {"Ag–F": 3.24, "Ag–Tc": 3.66, "Ag–Ag": 3.96}, "lowest_mixture_of_other_formulas": [{"formula": "Ag2TcCl6", "space_group": "R-3", "share_of_atoms": 0.5, "formation_energy_eV_per_atom": -0.906, "structure_is_by_analogy": true}, {"formula": "TcF4", "space_group": "Fdd2", "share_of_atoms": 0.278, "formation_energy_eV_per_atom": -2.39, "structure_is_from": "our own calculations"}, {"formula": "AgCl", "space_group": "Fm-3m", "share_of_atoms": 0.222, "formation_energy_eV_per_atom": -0.673, "structure_is_from": "the Materials Project"}], "energy_above_that_mixture_meV_per_atom": 75}, "notes_on_the_results": {"notes": ["DFT reaches this structure both by itself and after a learned potential has taken the relaxation's first steps. No distortion of lower symmetry was looked for, except any that an order of spins or orbitals brings, so the crystal may be unstable against one.", "The crystal's relaxation moved far from the starting structure.", "Through its 8 Cl, Ag shares faces with 2 Ag, edges with 6 Ag and 3 Tc, and corners with 4 Ag and 2 Tc. Through its 4 Cl and 2 F, Tc shares edges with 6 Ag, and corners with 4 Ag.", "The crystal's strongest bonds, judged by their lengths, formed layers before its relaxation, and now form a three-dimensional network. A bond that joins them, Ag–Cl, has shortened from 4.85 to 2.95 Å."]}, "run_times": {"relaxation_and_ground_state": ["The learned potential PET-MAD, first guess at the structure, which DFT may not use (9 atoms): 13 s on 4 vCPUs (AMD EPYC).", "r²SCAN+rVV10 single point, 9 runs (9 atoms): from 6 s (72 k-points, light settings) to 16 s (80 k-points, spin-polarised, light settings) on 4 vCPUs (Intel Xeon), summing to 99 s.", "r²SCAN+rVV10 single point, 12 runs (spin-polarised): from 6 s (9 atoms, 96 k-points, light settings) to 19 s (18 atoms, 40 k-points, light settings) on 16 vCPUs (Intel Xeon), summing to 2.3 min.", "r²SCAN+rVV10 relaxation, 6 runs (spin-polarised): from 8 s (9 atoms, 50 k-points, 2 steps) to 66 s (18 atoms, 126 k-points, 4 steps) on 16 vCPUs (Intel Xeon), summing to 2.3 min.", "r²SCAN+rVV10 single point with band energies, 3 runs (18 atoms, 126 k-points, spin-polarised): from 31 s (bands at 30 k-points) to 96 s (bands at 146 k-points) on 16 vCPUs (Intel Xeon), summing to 3.0 min.", "Together these used 2.1 vCPU-hours."]}}